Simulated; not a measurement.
{"formula": "MgGeO3", "space_group": "R-3", "property": "barrier to an ion's migration", "of": {"ion": "Mg", "charge": 2, "mechanism": "vacancy", "path": "the easiest that leads in all three directions"}, "method": {"name": "r²SCAN in a supercell, on paths from nudged elastic bands in the learned potential PET-MAD", "program": "The DFT code, with UPET 0.3.1 and ASE 3.30 for the paths", "known_error": "For doubly charged ions in crystals without moments we have compared only four barriers with measurements, which plain r²SCAN missed by 0.1 to 0.3 eV, three of them too low."}, "notes": ["The barrier is the least energy, above the lowest form of one isolated vacancy, at which the hops that were found join into one network in three directions. The energy to make the vacancy, its binding to other defects, and zero-point motion are left out.", "The supercell has 80 atoms and repeats every 9.9 Å, with the crystal's lattice held. The vacancy is made by removing Mg²⁺, against a uniform background charge, so no polaron goes with it.", "The potential's own figures and the size corrections come from structures that the learned potential PET-MAD relaxed and DFT didn't. The potential was trained on r²SCAN, and has no notion of charge.", "Each energy has its own size correction, for the strain between the defect and its periodic copies, which the potential finds in a cell of 320 atoms.", "The search follows a limited number of forms and hops, and can miss a lower path.", "Fixed settings of the search for hops, unless a run says otherwise: BFGS relaxes the defect's forms to 0.015 eV/Å or for 150 steps, whichever comes first. Each hop is first relaxed halfway along, in up to 5 of the roomiest ways past the atoms in between. Only hops that may bear on a barrier, and a few more, get a band, by one of those ways. Another way gets one only if its middle lies below that band's top, so a lower way can be missed. A band starts with 5 to 9 images between its ends, and has springs of 1 eV/Å² and the improved tangent. FIRE moves it to 0.3 eV/Å or for 25 steps, and then, with its top image climbing and looser limits for the others, to 0.04 eV/Å or for 80 steps. A band that passes a resting place is split there. A top image that hasn't settled is then moved on its own, by BFGS. A hop is given up if its ends relax to other places, if over 0.12 eV/Å is left on its top image, or if an atom jumps over 2.2 Å between images. In a larger cell BFGS relaxes each form and saddle to 0.01 eV/Å or for 110 steps, with a saddle kept from moving along its unstable mode, or along its band if none is found. It counts as lost there if its fastest atom's distance to one of its 4 nearest neighbours changes by over 0.3 Å. Any band still running 120 minutes into the search is stopped, and so is any relaxation at 180 minutes.", "Fixed settings of the denser bands in PET-MAD: up to 12 hops that still have no saddle, and may decide the easiest path or the barrier that was asked for, get such bands from two starts, and keep the lower. Those have 7 to 35 images between their ends, whatever number the run has set, and springs of 5 eV/Å². FIRE moves them whole for up to 250 steps, and only then do their top images climb, by BFGS. They are given up 220 minutes into the search, and in this potential the search's other two limits on time are 180 minutes longer than usual.", "Fixed settings of DFT's correction of a hop: it takes up to 10 quasi-Newton steps, which start from the potential's force constants and move no atom over 0.2 Å. They end once the next is predicted to change the energy by under 0.02 eV, or 0.06 after the last that is allowed, and that change is added. A saddle whose first forces reach 0.15 eV/Å (rms) is also tested by a step off it, if any step is left.", "The remaining notes are on the crystal's structure and ground state.", "The measured crystal that matches it was made under high pressure, and may be only metastable at normal pressure.", "A real form can lie above another if it is made at high pressure or temperature. DFT can also misrank two forms, as r²SCAN puts rutile above anatase, and hcp Co above bcc.", "The gap in r²SCAN is typically 20 to 30% too narrow, by our tests."], "caution": "Some of these results are doubtful; see the notes after them.", "values": {"barrier_in_all_three_directions_eV": 1.24, "hops_calculated_in_DFT": [{"between": "the plain vacancy and the plain vacancy", "length_Å": 2.94, "saddle_above_the_lowest_form_eV": 1.24}], "neighbours_of_the_moving_ion": {"at_the_limiting_saddle": "2 O at 1.79 Å", "nearest_other_atom_there": "O at 2.19 Å", "nearest_O_there_had_they_not_moved": "1.50 Å", "nearest_O_when_it_is_on_its_lattice_site": "6 at 2.02 to 2.18 Å"}, "size_correction_in_the_barrier_eV": -0.01, "by_the_learned_potential_alone": {"barrier_in_all_three_directions_eV": 1.18, "energies_along_the_limiting_hop_without_size_correction_eV": [0.13, 0.41, 0.87, 1.19, 0.89, 0.41, 0.13], "limiting_hop_bows_by_Å": 0.2}}, "structure": {"cell": {"a": 4.943, "c": 13.749}, "sites": [["Mg", "6c", 0, 0, 0.1415], ["Ge", "6c", 0, 0, 0.3463], ["O", "18f", 0.0175, 0.3759, 0.9227]], "relaxed_in": "r²SCAN", "starting_structure": "a measured one from the Crystallography Open Database"}, "ground_state": {"method": "r²SCAN", "program": "dft", "energy_above_hull_meV_per_atom": 9, "magnetic_order": "none"}, "notes_on_the_results": {"notes": ["As the potential relaxes it, without DFT, the vacancy is split, with one Mg between two empty sites that lie 3.89 Å apart (that Mg has 6 O at 2.06 Å and 6 Ge at 2.89 Å). It is 0.27 eV higher on a single site.", "For the vacancy, DFT's energy is that of a structure which the potential relaxed and DFT didn't, since DFT's forces on it were already small. The path also needs 1 other kind of hop, with a lower saddle, which this calculation left to the potential.", "On the potential's vacancy and saddle, r²SCAN found forces of 0.08 eV/Å (rms). Relaxing the saddle in r²SCAN moved atoms by up to 0.03 Å. That took 1 step for the saddle.", "Of 4 candidate hops, the potential has a finished band for each. With no correction for the cell's size, it has the limiting hop's top at 1.19 eV. The lowest hop that this calculation left to the potential is one from the split vacancy to the plain vacancy, of 1.94 Å along c, with its top at 0.82 eV.", "The easiest path takes 1.24 eV, by a calculation that rests partly on structures which only the potential relaxed.", "In the supercell the potential has 1.19 eV for the saddle that limits its own easiest path, and on the same structures, with no atom moved, a second potential, PET-OMat, has 1.23 eV.", "The remaining notes are on the crystal's structure and ground state.", "The crystal lies 9 meV per atom above another structure of this formula, a measured one (COD 9000963) in space group C2/c."]}, "run_times": {"this_property": ["The learned potential PET-MAD, relaxations and nudged elastic bands for a vacancy's hops, then single points of the smaller cell in PET-OMat (79 atoms, at least 4 paths, minima and saddles relaxed again with 319 atoms): 8.7 min on 16 vCPUs (AMD EPYC).", "The learned potential PET-MAD, finite-difference Hessian to precondition DFT's steps, 2 runs (79 atoms): 95 to 98 s each on 4 vCPUs (AMD EPYC).", "r²SCAN single point, 3 runs (79 atoms, 1 k-point, charged cell): 16 to 17 s each on 4 vCPUs (AMD EPYC), summing to 49 s.", "Together these used 2.6 vCPU-hours."]}}